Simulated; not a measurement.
{"formula": "Ba5GaRh2O11", "space_group": "Pnma", "property": "refractive index and optical absorption", "method": {"name": "r²SCAN by independent particles, moved to HSE06's gap, without excitons, local fields, phonons or spin–orbit coupling", "program": "dft", "known_error": "We have no test on magnets, and in our tests on 54 other crystals with direct gaps over 1.2 eV, it missed the refractive index measured below the gap by 3% on average."}, "notes": ["The onsets share the error of HSE06's gap. In our one test on a magnet of a 4d or 5d metal HSE06's gap was about 2 eV wider than the measured one, and in 44 magnetic insulators of 3d metals it missed by 0.7 eV on average.", "Coordinates of k are in the reciprocal axes of the conventional cell.", "The remaining notes are on the crystal's structure and ground state.", "r²SCAN can choose the wrong magnetic order, or give one to a crystal that really has none."], "caution": "Some of these results are doubtful; see the notes after them.", "structure": {"cell": {"a": 18.891, "b": 5.808, "c": 11.094}, "sites": [["Ba", "4c", 0.0273, 0.25, 0.1053], ["Ba", "4c", 0.0681, 0.25, 0.4724], ["Ba", "4c", 0.2474, 0.25, 0.8731], ["Ba", "4c", 0.3295, 0.25, 0.5509], ["Ba", "4c", 0.3637, 0.25, 0.1944], ["Ga", "4c", 0.1904, 0.25, 0.2418], ["Rh", "4c", 0.0666, 0.25, 0.7931], ["Rh", "4c", 0.4372, 0.25, 0.7986], ["O", "4c", 0.1494, 0.25, 0.6907], ["O", "4c", 0.2323, 0.25, 0.0949], ["O", "4c", 0.2521, 0.25, 0.366], ["O", "4c", 0.4108, 0.25, 0.9651], ["O", "4c", 0.4709, 0.25, 0.6251], ["O", "8d", 0.0148, 0.0209, 0.6812], ["O", "8d", 0.1004, 0.0169, 0.9008], ["O", "8d", 0.1349, 0.5088, 0.2553]], "relaxed_in": "r²SCAN", "starting_structure": "a guess, made by putting other elements into another crystal's structure, and relaxing or resizing it with learned potentials"}, "values": {"refractive_index_at_long_wavelengths": 2.69, "electronic_permittivity": 7.26, "refractive_index_at_589_nm": 1.53, "refractive_index_at_589_nm_by_polarisation": {"along a": 0.81, "along b": 2.03, "along c": 1.76}, "birefringence_at_long_wavelengths": 0.455, "birefringence_at_589_nm": 1.222, "abbe_number": null, "onset_of_direct_absorption_at_1_per_μm_eV": 1.2, "onset_above_band_gap_eV": 0.12, "onset_of_direct_absorption_at_10_per_μm_eV": 1.22, "direct_absorption_at_589_nm_per_μm": 4.7, "efficiency_of_an_ideal_solar_cell_0.5_μm_thick_by_direct_absorption_percent": 28.4}, "ground_state": {"method": "r²SCAN", "program": "dft", "energy_above_hull_meV_per_atom": 0, "magnetic_order": "ferromagnetic", "kind_of_order_is_decided_in_this_method": false}, "notes_on_the_results": {"notes": ["Every transition is moved up by 1.03 eV, which makes the least direct gap 1.20 eV, as in HSE06. The band gap in HSE06 is 1.08 eV, and without phonons nothing is absorbed between the two.", "The transition across r²SCAN's least direct gap, at a point near k = (0, 0.44, 0), is weak: its Kane energy 2|p|²/m is 0.02 eV, as a mean over polarisations (0.01 along a, 0.00 along b and 0.06 along c). Several states lie at each end, and the Kane energy is summed over those at one end. No transition at that point up to 3.0 eV higher has a mean Kane energy of 1 eV. But absorption is strong just above that gap, so the transition across the least direct gap doesn't describe the edge.", "Up to 8 eV, the mean ε₂, smoothed by 0.1 eV, has 5 peaks, of which the lowest in energy and the most prominent are 12 at 1.4 eV, 1.8 at 2.9 eV, 4.7 at 5.6 eV and 5.0 at 7.4 eV.", "Light of 589 nm lies above the direct gap, so the index there is the real part of a complex one, which we haven't tested and which can change fast with the wavelength. The mean index rises by 0.9965 from 656 to 486 nm, for an Abbe number of 0.5, which doesn't count, since the crystal absorbs at or near those wavelengths.", "The mean indices, the absorption, its onsets and the efficiency are from n and k averaged over the three principal polarisations, whose permittivities are the eigenvalues of the complex tensor. The electronic permittivity is the mean of those eigenvalues in the static limit, and so needn't be the mean index squared. At 589 nm the three polarisations have indices of 0.81, 1.76 and 2.03, and coefficients 4πk/λ of 13, 0.71 and 0.08 per μm. Where the polarisations differ much, a real film or powder can be far from their mean, depending on its grains' size and orientation.", "Sunlight (AM1.5G) offers 44.5 mA/cm² above the band gap of 1.08 eV, of which a film 500 nm thick on a mirror, with no reflection at its front, absorbs 39.2 by direct transitions. With only the radiative loss of a perfect absorber with that gap, a film's efficiency would be 28.4%. That is as uncertain as the absorption near the edge.", "The shift exceeds the gap that it corrects, so the strength of the absorption near the edge is uncertain. Where that absorption is strong, the index is uncertain too, even at long wavelengths. In a magnet one shift for all transitions is crude, and those within an ion's own shell, which colour many such crystals, are missing.", "HSE06 can hold up moments and open a false gap in a compound of a 4d or 5d metal that is really a metal, as many ruthenates and molybdates are.", "The remaining notes are on the crystal's structure and ground state.", "The magnetic order is undecided, since the lowest states are too close to rank with confidence.", "The gap depends on the order: in r²SCAN and on the same k-points, another state, with opposed spins and no net moment, has a gap that is 0.10 eV wider.", "Without a U, the gap in r²SCAN of a compound with moments on an open d shell can be several times too narrow.", "The ground state leaves out spin–orbit coupling, which is strong on Rh, and can change or remove the moments, and with them the order and any gap."]}, "run_times": {"this_property": ["HSE06 single point with band energies (76 atoms, 4 k-points, bands at 3 k-points, spin-polarised): 4.6 min on 32 vCPUs (Intel Xeon).", "r²SCAN single point with independent-particle optics (76 atoms, 36 k-points, 18-point k-mesh for the optics, 719 bands, k·p interpolation between the k-points, spin-polarised): 3.5 min on 16 vCPUs (AMD EPYC).", "r²SCAN single point with independent-particle optics (76 atoms, 36 k-points, 1 k-point for the optics, 228 empty bands, spin-polarised): 16 min on 16 vCPUs (Intel Xeon).", "Together these used 7.7 vCPU-hours."]}}